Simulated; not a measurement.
{"formula": "Y3Ni2Si3", "space_group": "Cmcm", "property": "electric field gradients and quadrupole couplings", "method": {"name": "r²SCAN", "program": "our DFT code", "known_error": "In our tests on 74 crystals, 83 quadrupole couplings of various elements lay typically 10% from the measured ones, and within 25% four times in five, though small ones can be far off."}, "notes": ["The gradients are for atoms at rest. Vzz is the tensor's principal value of largest size. A coupling is the size of eQVzz/h, for the isotope's tabulated quadrupole moment Q (Stone, IAEA, INDC(NDS)-0833, 2021). A site's number counts its element's sites in the structure's order.", "The gradient at Ni is less sure than the known error says. In our repeats of gradients over 0.3 × 10²¹ V/m² that passed our other checks, our DFT code's and VASP's sizes differed by over a quarter at 17 of 48 sites of Ni and 12 of 44 of Ir, against 4% of all others."], "caution": "Some of these results are doubtful; see the notes after them.", "structure": {"cell": {"a": 4.139, "b": 10.145, "c": 13.885}, "sites": [["Y", "4c", 0, 0.1282, 0.25], ["Y", "8f", 0, 0.4096, 0.109], ["Ni", "8f", 0, 0.2987, 0.596], ["Si", "4c", 0, 0.8261, 0.25], ["Si", "8f", 0, 0.1207, 0.0381]], "relaxed_in": "r²SCAN", "starting_structure": "a calculated one from the Open Quantum Materials Database"}, "values": {"sites": {"Y1": {"Vzz_1e21_V_per_m2": -4.56, "asymmetry": 0.07}, "Y2": {"Vzz_1e21_V_per_m2": 1.93, "asymmetry": 0.52}, "Ni": {"Vzz_1e21_V_per_m2": 2.58, "asymmetry": 0.87, "Vzz_axis": "towards a neighbouring Si", "isotope": "61Ni", "quadrupole_coupling_size_MHz": 10.1, "highest_NQR_line_MHz": 5.64}, "Si1": {"Vzz_1e21_V_per_m2": 1.55, "asymmetry": 0.51}, "Si2": {"Vzz_1e21_V_per_m2": 4.22, "asymmetry": 0.29}}}, "ground_state": {"method": "r²SCAN", "program": "our DFT code", "energy_above_hull_meV_per_atom": 11, "magnetic_order": "none"}, "notes_on_the_results": {"notes": ["By Löwdin's projections, Ni's d orbitals hold 8.86 electrons, and dxy + dx²−y² − (dxz + dyz)/2 − dz² is −0.02, with z along the axis of Vzz. These counts move charge from anions to cations, so they compare only between sites with like neighbours, and to about 0.03 electron. A positive imbalance makes Vzz more positive, but uneven p orbitals, which aren't counted, often outweigh it.", "At Y1, Y2, Si1 and Si2, a coarser mesh of k-points may change the gradient by up to a quarter, or by 0.04 × 10²¹ V/m² where it is small.", "Where the asymmetry is near 1, Vzz's sign and axis say little."]}, "run_times": {"this_property": ["Our DFT code, r²SCAN single point with electric field gradients, 2 runs (16 atoms): 14 s (324 k-points) and 24 s (768 k-points) on 16 vCPUs (AMD EPYC).", "Our DFT code, r²SCAN single point (16 atoms, 324 k-points): 19 s on 16 vCPUs (AMD EPYC).", "Together these used 15 vCPU-minutes."]}}